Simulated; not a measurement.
{"formula": "GeCl2", "space_group": "C2/c", "property": "Bader charges", "method": {"name": "r²SCAN+rVV10, with Bader's analysis of the density", "program": "our DFT code", "known_error": "In our tests on over 100 crystals, our DFT code's and VASP's mean charges of an element differed by 0.01 e in the median, and by about 0.3 e at most, in perchlorates, where our DFT code's match a calculation with all the electrons."}, "notes": ["A Bader charge is not an oxidation state: in a salt it's usually smaller, and in an alloy it also counts how the atoms share the space.", "Our own script averages the atoms' charges, and gives any maximum of the density on a bond between two like atoms of a non-metal or metalloid to those atoms.", "The remaining notes are on the crystal's structure and ground state.", "The gap of a halide in r²SCAN+rVV10 is typically 25 to 35% too narrow, by our tests."], "caution": "The crystal's structure or ground state is in some doubt; see the notes after the results.", "structure": {"cell": {"a": 8.609, "b": 7.714, "c": 6.506, "beta": 133.04}, "sites": [["Ge", "4e", 0, 0.1182, 0.25], ["Cl", "8f", 0.2294, 0.0793, 0.8029]], "relaxed_in": "r²SCAN+rVV10", "starting_structure": "a calculated one from the Open Quantum Materials Database"}, "values": {"mean_charges_e": {"Ge": 1.15, "Cl": -0.58}, "mean_basin_volumes_Å3": {"Ge": 19.4, "Cl": 29.8}}, "ground_state": {"method": "r²SCAN+rVV10", "program": "our DFT code", "energy_above_hull_meV_per_atom": 46, "magnetic_order": "none"}, "notes_on_the_results": {"notes": ["The remaining notes are on the crystal's structure and ground state.", "The crystal's relaxation moved far from the starting structure.", "Another structure of this formula, one from our own calculations in space group Pnma, lies 18 meV per atom below the crystal."]}, "run_times": {"this_property": ["Our DFT code, r²SCAN+rVV10 single point with Bader charges (6 atoms, 252 k-points): 13 s on 4 vCPUs (Intel Xeon)."]}}